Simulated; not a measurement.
{"material": "amorphous SiO₂/largely crystalline HfO₂ with an oxide layer of 75% Po and 25% Ga", "family": "dipole layers between amorphous silica and largely crystalline hafnia", "design": {"dopant": "Po", "codopant": "Ga", "share": 25}, "added_cations_1e14_per_cm2": {"Ga": 1.81, "Po": 5.44}, "method": "Learned potentials made this structure. NEP89 quenched the two films, and PET-MAD relaxed them, and then, with every mass set to 25 u, melted the middle of the stack at 5000 K, held it at 3200 K for 4.5 ps, cooled it to 1400 K in 9 ps and then to 100 K, and relaxed it. r²SCAN at 500 eV (PAW, Γ point, dipole correction) then relaxed it for up to 12 steps, towards 0.12 eV/Å. Atoms tagged 0 stayed where the potentials put them, and those tagged 2 moved as one body. The undoped stacks' and crystalline oxides' values were calculated beforehand in the DFT code, with the same PAW files. A threshold shift is the vacuum step of a blank, which is the same stack with a layer of HfO₂, less this stack's.", "check_against_measurements": "This method missed its check: for six elements, differences between mean shifts were 0.32 V off, where 0.25 was allowed and predicting no change gives 0.44. That supports a large change's direction, and not its size. The other quantities are unchecked. No measured shift was compared for Ga. No measured shift was compared for Po.", "limits": "There is no silicon channel, gate metal or fixed charge, and the layer was put at the interface by hand. The potentials have no explicit long-range electrostatics. PET-MAD's energies favour large dipoles more than r²SCAN's do, so it probably exaggerates differences between layers. The slab's free faces can set its gap. The melt's height is fixed by an assumed volume for each oxide, which the added thickness mostly repeats.", "note": "This is one small glass. Its step scatters from glass to glass by 0.6 to 1.2 V, depending on the layer, so only the mean of many is a prediction. A state's shares are as the DFT code divides it among the atoms, and another division would give other shares.", "zero_of_the_shifts": "The blank only adds HfO₂ to HfO₂, which should shift nothing, yet its vacuum step lies 0.26 ± 0.05 V from that of the stack with no layer, for an unknown cause. So the zero of these shifts is unsure by about that much, and those from the blank were mostly more negative than the measured ones.", "threshold_shift_of_all_cells_V": {"mean": -0.705, "standard_error": 0.066, "cells": 123, "mean_from_the_stack_with_no_layer": -0.446}, "r2SCAN": {"vacuum_step_hafnia_less_silica_eV": -0.05, "slab_gap_eV": 2.026, "highest_filled_state_shares": {"O": 0.95, "Si": 0.0, "Hf": 0.05, "Po": 0.0, "Ga": 0.0}, "lowest_empty_state_shares": {"O": 0.47, "Si": 0.02, "Hf": 0.01, "Po": 0.5, "Ga": 0.0}, "threshold_shift_V": -1.625, "largest_force_left_eV_per_angstrom": 1.517, "dopants": {"Ga": {"effective_coordination_number": 4.59, "oxygen_bond_angstrom": 1.944, "share_of_its_oxygens_on_Si": 0.22, "share_of_its_oxygens_on_Hf": 0.78}, "Po": {"effective_coordination_number": 4.26, "oxygen_bond_angstrom": 2.144, "share_of_its_oxygens_on_Si": 0.45, "share_of_its_oxygens_on_Hf": 0.55}}, "Si_O_Si_bridges": 42, "oxygens_on_one_Si": 12, "O_O_bonds": 0}, "structure_from_the_learned_potentials": {"cell_angstrom": [10.5, 10.5, 30.0], "elements": "O O O Si O O O Si Si Si O O O O Si O O O O O O O O O O Si Si O O O Si Si O Si O O Si O O O Si Si Si O Si O O Si O O O O O O O O Si O Si O O Si Si O Si O Si Si O Si O O O Hf O O Hf O O Hf O O O Hf O O Hf Hf Hf O O Hf Hf O O O Hf Hf O O O O O O O Hf O Hf Hf Hf O O O O O O O Hf O O Hf O O Hf O Hf O O O Hf Hf O Hf O O O O O O O O Hf Hf O Po O O O O O Po Po O O O Po Ga Po Po O O O O Ga O O O", "tags": "10011101101011011000001010011010111000100000101001110010001011000011011122122111111212222111221121222212211112121222111122112111111121211222212111111111111111111111111", "positions_angstrom": [[7.232, 10.044, 10.179], [8.244, 7.063, 5.449], [1.873, 1.411, 7.268], [6.314, 4.809, 10.697], [0.813, 9.526, 11.991], [2.464, 6.416, 10.488], [1.326, 9.439, 7.537], [1.324, 2.666, 14.673], [9.86, 2.649, 9.902], [7.905, 9.722, 8.744], [6.809, 1.345, 12.117], [9.821, 8.393, 6.727], [10.345, 2.932, 15.226], [2.365, 1.172, 11.594], [4.308, 3.884, 6.657], [0.678, 2.956, 10.754], [3.322, 9.629, 12.684], [9.495, 9.501, 9.074], [7.973, 9.884, 5.534], [5.726, 4.216, 5.934], [7.394, 2.097, 5.801], [3.8, 10.243, 7.762], [8.755, 9.945, 12.31], [7.485, 3.846, 7.851], [7.27, 5.668, 9.687], [7.238, 3.66, 6.238], [0.405, 1.994, 7.017], [3.17, 3.595, 10.823], [1.521, 7.484, 18.511], [1.698, 5.361, 8.004], [4.468, 8.648, 13.285], [2.68, 9.256, 8.385], [5.811, 3.334, 10.197], [2.275, 10.069, 11.547], [8.945, 1.577, 10.681], [7.784, 0.582, 7.864], [1.443, 4.853, 6.474], [3.001, 4.612, 5.963], [3.11, 5.582, 12.83], [8.394, 4.509, 5.459], [8.338, 4.94, 8.708], [3.43, 1.327, 7.658], [1.965, 6.646, 8.943], [0.536, 7.417, 9.0], [3.757, 6.295, 11.539], [4.382, 4.26, 8.261], [9.255, 4.142, 9.766], [0.031, 8.687, 8.13], [7.431, 8.528, 7.706], [2.499, 9.606, 9.991], [9.245, 4.997, 13.517], [4.587, 7.598, 12.039], [0.649, 3.451, 6.381], [0.347, 5.81, 5.67], [6.247, 5.303, 15.068], [4.195, 2.248, 6.57], [9.213, 5.822, 5.985], [9.158, 5.789, 7.612], [6.507, 9.83, 14.976], [9.852, 1.128, 6.137], [4.907, 5.582, 10.678], [2.03, 2.717, 11.58], [8.248, 0.815, 6.31], [3.086, 7.684, 8.325], [8.273, 8.459, 6.29], [10.147, 2.132, 8.413], [10.068, 9.239, 12.984], [4.282, 3.345, 9.631], [3.798, 1.894, 9.13], [7.948, 0.465, 11.343], [4.206, 8.278, 18.723], [7.029, 4.591, 12.133], [9.108, 1.1, 22.275], [5.185, 9.936, 22.976], [6.705, 9.795, 18.738], [3.911, 2.794, 24.174], [5.384, 6.257, 22.663], [5.499, 9.68, 16.224], [9.453, 7.955, 21.787], [1.224, 3.658, 19.002], [8.018, 1.813, 19.847], [7.034, 4.76, 19.241], [4.206, 7.938, 14.685], [2.804, 7.82, 23.92], [8.197, 7.934, 19.376], [1.016, 4.47, 22.48], [5.278, 2.724, 22.633], [7.738, 1.057, 23.811], [0.347, 6.466, 22.463], [9.929, 5.643, 20.003], [3.149, 2.884, 18.887], [7.998, 8.892, 17.472], [2.564, 4.473, 23.783], [3.365, 9.774, 24.368], [8.88, 3.911, 22.017], [7.012, 7.111, 21.585], [10.446, 2.668, 22.74], [3.609, 1.962, 17.189], [5.984, 8.205, 23.465], [6.833, 6.044, 24.161], [3.77, 4.377, 22.138], [6.299, 4.442, 22.256], [1.05, 1.759, 18.064], [8.698, 9.578, 23.774], [1.11, 8.415, 23.01], [6.666, 5.264, 17.321], [0.719, 4.746, 17.329], [3.863, 8.592, 16.655], [10.17, 7.712, 19.606], [7.959, 7.679, 23.335], [10.308, 9.943, 20.159], [9.107, 2.727, 24.293], [2.618, 5.156, 19.635], [1.433, 2.803, 24.345], [1.535, 6.228, 24.224], [1.088, 0.811, 22.805], [8.919, 0.271, 17.533], [6.219, 7.959, 19.804], [4.879, 4.628, 17.775], [4.905, 6.277, 20.368], [10.196, 9.907, 22.212], [3.838, 7.847, 22.262], [9.882, 8.233, 17.574], [6.269, 0.86, 19.942], [6.122, 0.114, 24.551], [4.531, 4.295, 19.727], [5.687, 9.572, 20.948], [3.13, 6.548, 16.627], [4.982, 2.771, 15.802], [3.01, 7.115, 19.906], [8.683, 4.044, 20.036], [4.796, 3.375, 13.23], [7.87, 4.37, 23.659], [6.988, 0.918, 15.062], [6.401, 0.996, 22.247], [1.318, 7.321, 20.892], [5.298, 2.602, 20.51], [6.632, 2.809, 24.142], [9.263, 6.103, 23.671], [3.788, 0.998, 22.297], [3.989, 6.085, 24.182], [9.836, 1.16, 19.042], [2.664, 1.193, 23.944], [0.173, 2.707, 20.515], [0.829, 10.374, 16.104], [6.54, 7.219, 17.636], [10.16, 9.756, 14.489], [7.705, 8.758, 15.365], [7.664, 3.44, 16.601], [5.875, 9.485, 13.508], [0.585, 5.715, 12.842], [6.765, 2.919, 13.435], [1.617, 1.064, 14.602], [1.613, 3.234, 13.112], [5.491, 1.549, 18.017], [1.11, 6.729, 16.577], [6.577, 1.973, 16.57], [4.071, 4.623, 14.833], [7.968, 6.428, 14.361], [1.919, 8.692, 15.754], [2.531, 3.192, 15.675], [3.038, 0.085, 16.919], [9.898, 7.574, 13.079], [9.562, 3.925, 16.556], [1.266, 5.518, 14.651], [8.699, 5.765, 16.168], [9.581, 3.302, 18.363]]}, "structure_after_r2SCAN": {"cell_angstrom": [10.5, 10.5, 30.0], "elements": "O O O Si O O O Si Si Si O O O O Si O O O O O O O O O O Si Si O O O Si Si O Si O O Si O O O Si Si Si O Si O O Si O O O O O O O O Si O Si O O Si Si O Si O Si Si O Si O O O Hf O O Hf O O Hf O O O Hf O O Hf Hf Hf O O Hf Hf O O O Hf Hf O O O O O O O Hf O Hf Hf Hf O O O O O O O Hf O O Hf O O Hf O Hf O O O Hf Hf O Hf O O O O O O O O Hf Hf O Po O O O O O Po Po O O O Po Ga Po Po O O O O Ga O O O", "tags": "10011101101011011000001010011010111000100000101001110010001011000011011122122111111212222111221121222212211112121222111122112111111121211222212111111111111111111111111", "positions_angstrom": [[7.174, 10.013, 10.145], [8.244, 7.063, 5.449], [1.873, 1.411, 7.268], [6.269, 4.962, 10.696], [0.674, 9.846, 11.817], [2.393, 6.45, 10.477], [1.326, 9.439, 7.537], [1.347, 2.717, 14.505], [9.815, 2.614, 9.9], [7.905, 9.722, 8.744], [6.592, 1.343, 12.024], [9.821, 8.393, 6.727], [10.343, 2.971, 14.988], [2.57, 1.212, 11.599], [4.308, 3.884, 6.657], [0.658, 2.775, 10.742], [3.068, 9.471, 12.685], [9.495, 9.501, 9.074], [7.973, 9.884, 5.534], [5.726, 4.216, 5.934], [7.394, 2.097, 5.801], [3.8, 10.243, 7.762], [8.628, 10.028, 12.297], [7.485, 3.846, 7.851], [7.294, 5.717, 9.662], [7.238, 3.66, 6.238], [0.405, 1.994, 7.017], [3.094, 3.67, 10.7], [1.246, 7.45, 18.234], [1.698, 5.361, 8.004], [4.394, 8.654, 13.092], [2.68, 9.256, 8.385], [5.797, 3.442, 10.262], [2.218, 10.152, 11.502], [8.796, 1.614, 10.626], [7.784, 0.582, 7.864], [1.443, 4.853, 6.474], [3.001, 4.612, 5.963], [3.167, 5.825, 12.69], [8.394, 4.509, 5.459], [8.338, 4.94, 8.708], [3.43, 1.327, 7.658], [1.965, 6.646, 8.943], [0.536, 7.417, 9.0], [3.784, 6.435, 11.35], [4.382, 4.26, 8.261], [9.281, 4.148, 9.764], [0.031, 8.687, 8.13], [7.431, 8.528, 7.706], [2.484, 9.629, 9.977], [9.193, 5.06, 13.302], [4.605, 7.767, 11.748], [0.649, 3.451, 6.381], [0.347, 5.81, 5.67], [5.996, 5.351, 14.799], [4.195, 2.248, 6.57], [9.213, 5.822, 5.985], [9.158, 5.789, 7.612], [6.564, 9.821, 14.614], [9.852, 1.128, 6.137], [4.854, 5.691, 10.449], [2.062, 2.718, 11.512], [8.248, 0.815, 6.31], [3.086, 7.684, 8.325], [8.273, 8.459, 6.29], [10.147, 2.132, 8.413], [10.01, 9.353, 12.837], [4.291, 3.358, 9.627], [3.798, 1.894, 9.13], [7.777, 0.52, 11.31], [3.907, 8.276, 18.493], [6.806, 4.972, 12.189], [8.774, 1.079, 21.926], [4.85, 9.916, 22.627], [6.572, 9.711, 18.508], [3.576, 2.773, 23.825], [5.05, 6.236, 22.315], [5.646, 9.7, 15.964], [9.117, 7.959, 21.381], [1.045, 3.554, 18.59], [7.773, 1.834, 19.566], [6.744, 4.728, 18.852], [4.303, 7.805, 14.45], [2.47, 7.798, 23.571], [7.871, 7.63, 18.776], [0.682, 4.449, 22.132], [4.944, 2.703, 22.284], [7.404, 1.036, 23.463], [0.012, 6.445, 22.114], [9.578, 5.674, 19.726], [2.976, 2.807, 18.387], [7.692, 8.841, 17.102], [2.23, 4.452, 23.434], [3.031, 9.753, 24.02], [8.556, 3.878, 21.658], [6.695, 7.096, 21.219], [10.111, 2.647, 22.392], [3.8, 1.99, 16.732], [5.649, 8.184, 23.116], [6.498, 6.024, 23.812], [3.436, 4.356, 21.789], [5.964, 4.422, 21.908], [0.72, 1.645, 17.741], [8.364, 9.557, 23.425], [0.775, 8.394, 22.662], [6.498, 5.251, 16.945], [0.506, 4.834, 17.017], [3.988, 8.534, 16.487], [9.849, 7.708, 19.276], [7.625, 7.658, 22.986], [9.924, 9.91, 19.797], [8.772, 2.706, 23.944], [2.395, 5.082, 19.225], [1.099, 2.782, 23.997], [1.2, 6.207, 23.876], [0.754, 0.79, 22.456], [8.445, 0.433, 17.189], [5.934, 7.919, 19.501], [4.738, 4.39, 17.193], [4.632, 6.202, 19.975], [9.861, 9.886, 21.863], [3.503, 7.826, 21.913], [9.666, 8.472, 17.272], [6.027, 0.854, 19.664], [5.787, 0.093, 24.202], [4.315, 4.225, 19.248], [5.39, 9.536, 20.608], [2.971, 6.485, 16.34], [5.222, 2.229, 15.291], [2.735, 7.042, 19.672], [8.421, 4.043, 19.693], [4.548, 3.499, 13.091], [7.536, 4.35, 23.31], [7.262, 0.783, 14.699], [6.067, 0.975, 21.898], [1.001, 7.258, 20.556], [4.996, 2.573, 20.146], [6.297, 2.788, 23.793], [8.928, 6.082, 23.322], [3.453, 0.977, 21.949], [3.655, 6.064, 23.834], [9.53, 1.146, 18.766], [2.329, 1.172, 23.595], [-0.065, 2.675, 20.132], [0.937, 10.403, 15.943], [5.967, 7.241, 17.143], [10.242, 9.675, 14.376], [7.611, 8.578, 14.93], [7.544, 3.404, 16.155], [5.709, 9.595, 13.26], [0.394, 5.837, 12.583], [6.377, 2.827, 13.504], [1.673, 1.125, 14.454], [1.632, 3.325, 12.979], [5.526, 1.561, 17.734], [0.917, 6.819, 16.32], [6.883, 1.654, 16.371], [3.69, 5.15, 14.571], [7.651, 6.367, 13.965], [1.999, 8.666, 15.69], [2.553, 3.32, 15.451], [3.146, 0.125, 16.637], [9.899, 7.681, 12.734], [9.391, 3.944, 16.227], [1.271, 5.727, 14.331], [8.412, 5.808, 15.838], [9.364, 3.317, 18.023]]}, "run_times": ["melt and quench of 2 cells with the learned potential PET-MAD, 64 runs (167 atoms): 2,151 to 11,276 s each on 4 vCPUs (AMD EPYC, Intel Xeon).", "r²SCAN relaxation, 127 runs (167 atoms): 520 to 3,984 s each on 16 vCPUs (AMD EPYC, Intel Xeon).", "HSE06 single point, 4 runs (167 atoms): 663 to 1,108 s each on 16 vCPUs (AMD EPYC, Intel Xeon)."]}